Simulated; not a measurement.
{"formula": "Mg5IrPt4", "space_group": "P4/mmm", "property": "electric field gradients and quadrupole couplings", "method": {"name": "r²SCAN", "program": "dft", "known_error": "These runs use's own PAW data, which differ from the ground state's."}, "notes": ["The gradients are for atoms at rest. Vzz is the tensor's principal value of largest size. A coupling is the size of eQVzz/h, for the isotope's tabulated quadrupole moment Q (Stone, IAEA, INDC(NDS)-0833, 2021). A site's number counts its element's sites in the structure's order.", "Spin–orbit coupling is left out, which can move the gradients at and beside Ir and Pt. In our tests it moved some heavy elements' by next to nothing, and Bi's in Bi₂Se₃ by over half."], "structure": {"cell": {"a": 3.162, "c": 15.259}, "sites": [["Mg", "1a", 0, 0, 0], ["Mg", "2g", 0, 0, 0.2015], ["Mg", "2g", 0, 0, 0.4038], ["Ir", "1d", 0.5, 0.5, 0.5], ["Pt", "2h", 0.5, 0.5, 0.1004], ["Pt", "2h", 0.5, 0.5, 0.3012]], "relaxed_in": "r²SCAN", "starting_structure": "a calculated one from the Alexandria database"}, "values": {"sites": {"Mg1": {"Vzz_1e21_V_per_m2": 0.26, "asymmetry": 0.0, "isotope": "25Mg", "quadrupole_coupling_size_MHz": 1.23, "highest_NQR_line_MHz": 0.368}, "Mg2": {"Vzz_1e21_V_per_m2": 0.27, "asymmetry": 0.0, "isotope": "25Mg", "quadrupole_coupling_size_MHz": 1.32, "highest_NQR_line_MHz": 0.396}, "Mg3": {"Vzz_1e21_V_per_m2": 0.22, "asymmetry": 0.0, "isotope": "25Mg", "quadrupole_coupling_size_MHz": 1.05, "highest_NQR_line_MHz": 0.315}, "Ir": {"Vzz_1e21_V_per_m2": 3.24, "asymmetry": 0.0, "Vzz_axis": "along c", "isotope": "191Ir", "quadrupole_coupling_size_MHz": 63.8, "highest_NQR_line_MHz": 31.9}, "Pt1": {"Vzz_1e21_V_per_m2": -7.41, "asymmetry": 0.0}, "Pt2": {"Vzz_1e21_V_per_m2": -10.0, "asymmetry": 0.0}}}, "ground_state": {"method": "r²SCAN", "program": "dft", "energy_above_hull_meV_per_atom": 26, "magnetic_order": "none"}, "notes_on_the_results": {"notes": ["By Löwdin's projections in the DFT code, Ir's d orbitals hold 8.63 electrons, and dxy + dx²−y² − (dxz + dyz)/2 − dz² is +0.01, with z along the axis of Vzz. These counts move charge from anions to cations, so they compare only between sites with like neighbours, and to about 0.03 electron. A positive imbalance makes Vzz more positive, but uneven p orbitals, which aren't counted, often outweigh it.", "The gradient at Pt1 and Pt2 is what is left of large parts that cancel.", "The gradient at Ir is less sure than the known error says.", "At Mg1, Mg2, Mg3, Pt1 and Pt2, a coarser mesh of k-points may change the gradient by up to a quarter, or by 0.04 × 10²¹ V/m² where it is small.", "We haven't compared a gradient at Pt1 and Pt2 with measurement, so the known error doesn't cover it."]}, "run_times": {"this_property": ["r²SCAN single point with electric field gradients (10 atoms, 2,592 k-points): 2.1 min on 4 vCPUs (Intel Xeon).", "r²SCAN single point with electric field gradients on a coarser k-mesh as a check (10 atoms, 1,176 k-points): 29 s on 4 vCPUs (Intel Xeon).", "r²SCAN single point (10 atoms, 576 k-points): 19 s on 4 vCPUs (AMD EPYC).", "Together these used 12 vCPU-minutes."]}}